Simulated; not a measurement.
{"formula": "Cs6NbP4", "space_group": "P6_3mc", "property": "band gap", "method": {"name": "HSE06, without phonons or spin–orbit coupling", "program": "dft", "known_error": "We have no test on such magnets, and in our tests on 44 magnetic insulators of 3d metals HSE06 missed the measured gap by 0.7 eV on average."}, "notes": ["HSE06's band edges were sought on its k-mesh, at points where the ground state's bands lie at or near their edges, and where its own levels pointed to a narrower gap. So a place that symmetry doesn't fix is usually taken from those bands, and is only rough.", "An atomic sphere holds only a third to three quarters of a 4d or 5d ion's spin.", "Coordinates of k are in the reciprocal axes of the conventional cell."], "caution": "The crystal's structure or ground state is in some doubt; see the notes after the results.", "structure": {"cell": {"a": 10.773, "c": 8.72}, "sites": [["Cs", "6c", 0.1441, 0.8559, 0], ["Cs", "6c", 0.4634, 0.5366, 0.3096], ["Nb", "2b", "1/3", "2/3", 0.7092], ["P", "2b", "1/3", "2/3", 0.9823], ["P", "6c", 0.2107, 0.7893, 0.6231]], "relaxed_in": "r²SCAN+rVV10", "starting_structure": "a calculated one from the Alexandria database"}, "values": {"band_gap_eV": 0.21, "gap_type": "direct", "valence_top_at": "near k = (0.19, 0.04, 0)", "conduction_bottom_at": "near k = (0.19, 0.04, 0)", "least_direct_gap_eV": 0.21, "sizes_of_the_largest_moments_within_atomic_spheres_μB": {"P": 0.17, "Nb": 0.11}}, "ground_state": {"method": "r²SCAN+rVV10", "program": "dft", "energy_above_hull_meV_per_atom": 0, "band_gap_eV": 0.0, "magnetic_order": "ferromagnetic", "kind_of_order_is_decided_in_this_method": false}, "notes_on_the_results": {"notes": ["Both edges belong to the minority spin.", "The valence bands are as high at M, to within 0.01 eV.", "The remaining notes are on the crystal's structure and ground state.", "The magnetic order is undecided, since a rougher run with opposed spins, which are slight within the atomic spheres, ended near or below parallel spins and wasn't followed up. DFT often gives a metal weak moments that the real one lacks, so this one's may not be real.", "The ground state's Fermi level lies about 0.4 eV below a gap of about 0.7 eV, with 2 holes between them for every 22 atoms."]}, "run_times": {"this_property": ["HSE06 single point with band energies, 4 runs (22 atoms, 3×3×3 k-mesh, spin-polarised): from 3.8 min (bands at 3 k-points) to 6.8 min (bands at 14 k-points) on 32 vCPUs (Intel Xeon), summing to 23 min."]}}